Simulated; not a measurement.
{"formula": "Ti5VGa2", "space_group": "P-4m2", "property": "magnetocrystalline anisotropy and orbital moments", "method": {"name": "r²SCAN with spin–orbit coupling, in the projected form, by second variation, summed by tetrahedra, without the spins' canting", "program": "dft", "known_error": "On 20 ferromagnetic metals in our tests, given their measured structures and orders, it had the measured easy direction for 16 and the anisotropy constant within a factor of two for 10, but another order can reverse its sign. r²SCAN has no unique form for spins that can tilt. On 60 random magnets with small cells, in the DFT code but with smearing, older PAW data and coarser k-meshes, the spin–orbit part in its multicollinear form, which we trust less, differed from the projected form's by a median of 21%, and had the other sign for 6."}, "notes": ["The anisotropy is for 0 K, and includes the dipolar energy. We haven't tested the orbital moments against measurements.", "An element's sites are numbered as they come in the structure.", "The remaining notes are on the crystal's structure and ground state.", "r²SCAN can give a metal moments that are too large, or that the real one lacks, and can choose the wrong order."], "caution": "The crystal's structure or ground state is in some doubt; see the notes after the results.", "structure": {"cell": {"a": 5.029, "c": 5.028}, "sites": [["Ti", "1a", 0, 0, 0], ["Ti", "4k", 0.2485, 0.5, 0.2559], ["V", "1d", 0, 0, 0.5], ["Ga", "2g", 0, 0.5, 0.7502]], "relaxed_in": "r²SCAN", "starting_structure": "a calculated one from the Open Quantum Materials Database"}, "values": {"anisotropy_constant_MJ_per_m3": -0.064, "anisotropy_energy_meV_per_magnetic_atom": -0.051, "easy_plane_at_right_angles_to": "c", "direction_is_clear_of_the_k_point_error": true, "orbital_moments_μB": {"spins along c": {"Ti1": -0.013, "Ti2": -0.008, "V": -0.025}, "spins along a": {"Ti1": -0.007, "Ti2": -0.01, "V": -0.021}}}, "ground_state": {"method": "r²SCAN", "program": "dft", "energy_above_hull_meV_per_atom": 33, "magnetic_order": "antiferromagnetic"}, "notes_on_the_results": {"notes": ["In the calculated order, spins are opposed in 1/3 of the V–V pairs at 5.03 Å and in 2/3 at 7.11 Å. The real crystal's pattern can be another.", "Spin–orbit coupling is added to the collinear state by second variation. In r²SCAN the spin moments within atomic spheres are Ti1 ±0.50; Ti2 ±0.56 and 0.00; V ±1.52 μB. The magnetic atoms are taken to be those of V.", "The spins lie in the plane at right angles to c. Along c they cost 0.051 meV per magnetic atom more, so K = −0.064 MJ/m³, to within about 0.001 from the k-points and how they are summed. The order has less symmetry than the crystal, and this is for the domain whose spins are reversed by the shortest step along a and kept by that along b.", "In meV per magnetic atom, the energy along a less that along c is made of −0.0298 from spin–orbit coupling in second variation with smearing, +0.0012 from removing the smearing and −0.0224 from the dipolar fields between the atoms (without a sample's shape). Half the change in each element's spin–orbit energy is Ti −0.0105, V −0.0082, Ga −0.0113. That splits what two elements cause together equally between them, and would add up to the first part if second order were exact.", "Orbital moments are means over a site's atoms, projected on orthogonalised (Löwdin) atomic orbitals, in second variation, and positive where parallel to the atom's spin.", "The dipolar part is summed over the spin density of the run without spin–orbit coupling. It leaves out each atom's field on itself, taking an atom to be all the points that lie nearest to it. With touching spheres as the atoms, it would be −0.0259 meV per magnetic atom, in place of −0.0224.", "In its projected form, r²SCAN sees the spin density only along the direction that is being tested, so a tilt of the spins away from that direction has no exchange field. Symmetry lets the spins cant when they lie along some of these directions. The projected form leaves out the energy of that canting, which can exceed the whole anisotropy, and reverse its sign.", "The finest k-mesh has 1,152 points. The directions' energies are summed on it by tetrahedra, which have no smearing but converge more slowly with the k-mesh. The density, the spin and orbital moments and the elements' shares have a Gaussian smearing of 0.1 eV. The PAW data and the cutoff, of 429 eV, are the defaults of the DFT code.", "The remaining notes are on the crystal's structure and ground state.", "In its magnetic order, a distortion strains the crystal by up to 0.4%, which is averaged out in the structure that is given."]}, "run_times": {"this_property": ["r²SCAN single point (16 atoms, 144 k-points, spin-polarised): 3.2 min on 8 vCPUs (Intel Xeon).", "NumPy and SciPy, dipolar sum over the spin density: 16 s on 8 vCPUs (Intel Xeon).", "r²SCAN single point with force-theorem magnetic anisotropy, continued from the converged state (16 atoms, 144 k-points, 1,152-point k-mesh for the non-self-consistent bands, spin-polarised): 24 min on 8 vCPUs (Intel Xeon).", "Together these used 3.7 vCPU-hours."]}}